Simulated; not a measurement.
{"series": "Responses to fields and strains: Hf0.5Zr0.5O2 with n Mg on cation sites and n W on cation sites, in a cell of 32 formula units, stress-free", "what_changes": "the number n", "about": "These values are gathered from the members' own records, and the series may have further members that aren't given here. A pair of members is compared in the methods that have both. The methods disagree on it if two put it in opposite orders, each by more than any stated margin, and it's otherwise too close to tell if one is within that margin. Signs are counted likewise. A percentage is null where the mean size is within the margin. Agreement between methods doesn't show that they're right.", "quantities": [{"quantity": "the polar phase's mean static permittivity", "methods_and_checks": ["DFT, for one domain at 0 K, from structures that the learned potential PET-MAD proposed. Each functional has its own relaxations. Against measurements, the static permittivity of stress-free cells in r²SCAN+rVV10 had errors of −31 to +145% (8 values) in HfO2 and its alloys and −11 to +27% (6 values) in ZrO2 and its alloys."], "members": [{"member": "n = 0 (Hf16Zr16O64)", "r²SCAN+rVV10": 22.9, "r²SCAN": 23.6, "PBEsol": 24.2, "LDA": 22.7, "HSE06": 22.7}, {"member": "n = 1 (Hf15Zr15MgWO64)", "r²SCAN+rVV10": 23.6, "r²SCAN": 24.5, "PBEsol": 24.9, "LDA": 23.3, "HSE06": 23.6}, {"member": "n = 2 (Hf14Zr14Mg2W2O64)", "r²SCAN+rVV10": 23.7, "r²SCAN": 24.8, "PBEsol": 25.1, "LDA": 23.5, "HSE06": 24.0}], "agreement": {"margin": 0.2, "all methods": {"on_each_member's_sign": {"agree": 3, "disagree": 0}, "on_each_pair's_order": {"agree": 2, "disagree": 0, "too_close_to_tell": 1}}, "r²SCAN against r²SCAN+rVV10": {"on_each_member's_sign": {"agree": 3, "disagree": 0}, "on_each_pair's_order": {"agree": 2, "disagree": 0, "too_close_to_tell": 1}, "mean_difference": 0.9, "mean_absolute_difference_as_percent_of_the_mean_size": 3.8, "mean_absolute_difference_in_changes_between_members_as_percent_of_their_mean_size": 50.0}, "PBEsol against r²SCAN+rVV10": {"on_each_member's_sign": {"agree": 3, "disagree": 0}, "on_each_pair's_order": {"agree": 2, "disagree": 0, "too_close_to_tell": 1}, "mean_difference": 1.33, "mean_absolute_difference_as_percent_of_the_mean_size": 5.7, "mean_absolute_difference_in_changes_between_members_as_percent_of_their_mean_size": 12.5}, "LDA against r²SCAN+rVV10": {"on_each_member's_sign": {"agree": 3, "disagree": 0}, "on_each_pair's_order": {"agree": 2, "disagree": 0, "too_close_to_tell": 1}, "mean_difference": -0.233, "mean_absolute_difference_as_percent_of_the_mean_size": 1.0, "mean_absolute_difference_in_changes_between_members_as_percent_of_their_mean_size": 12.5}, "HSE06 against r²SCAN+rVV10": {"on_each_member's_sign": {"agree": 3, "disagree": 0}, "on_each_pair's_order": {"agree": 2, "disagree": 0, "too_close_to_tell": 1}, "mean_difference": 0.0333, "mean_absolute_difference_as_percent_of_the_mean_size": 0.7, "mean_absolute_difference_in_changes_between_members_as_percent_of_their_mean_size": 62.5}}}, {"quantity": "the polar phase's e33, in C/m²", "methods_and_checks": ["DFT, for one domain at 0 K, from structures that the learned potential PET-MAD proposed. Each functional has its own relaxations. Signs are for an axis along the polarisation, as counted from the fluorite structure. This quantity wasn't checked against measurements in HfO2 or ZrO2."], "members": [{"member": "n = 0 (Hf16Zr16O64)", "r²SCAN+rVV10": -1.52, "r²SCAN": -1.37, "PBEsol": -1.44, "LDA": -1.61, "HSE06": -1.35}, {"member": "n = 1 (Hf15Zr15MgWO64)", "r²SCAN+rVV10": -1.6, "r²SCAN": -1.55, "PBEsol": -1.5, "LDA": -1.63, "HSE06": -1.53}, {"member": "n = 2 (Hf14Zr14Mg2W2O64)", "r²SCAN+rVV10": -1.61, "r²SCAN": -1.57, "PBEsol": -1.5, "LDA": -1.63, "HSE06": -1.57}], "agreement": {"margin": 0.015, "all methods": {"on_each_member's_sign": {"agree": 3, "disagree": 0}, "on_each_pair's_order": {"agree": 2, "disagree": 0, "too_close_to_tell": 1}}, "r²SCAN against r²SCAN+rVV10": {"on_each_member's_sign": {"agree": 3, "disagree": 0}, "on_each_pair's_order": {"agree": 2, "disagree": 0, "too_close_to_tell": 1}, "mean_difference": 0.08, "mean_absolute_difference_as_percent_of_the_mean_size": 5.1, "mean_absolute_difference_in_changes_between_members_as_percent_of_their_mean_size": 122.2}, "PBEsol against r²SCAN+rVV10": {"on_each_member's_sign": {"agree": 3, "disagree": 0}, "on_each_pair's_order": {"agree": 2, "disagree": 0, "too_close_to_tell": 1}, "mean_difference": 0.0967, "mean_absolute_difference_as_percent_of_the_mean_size": 6.1, "mean_absolute_difference_in_changes_between_members_as_percent_of_their_mean_size": 33.3}, "LDA against r²SCAN+rVV10": {"on_each_member's_sign": {"agree": 3, "disagree": 0}, "on_each_pair's_order": {"agree": 2, "disagree": 0, "too_close_to_tell": 1}, "mean_difference": -0.0467, "mean_absolute_difference_as_percent_of_the_mean_size": 3.0, "mean_absolute_difference_in_changes_between_members_as_percent_of_their_mean_size": 77.8}, "HSE06 against r²SCAN+rVV10": {"on_each_member's_sign": {"agree": 3, "disagree": 0}, "on_each_pair's_order": {"agree": 2, "disagree": 0, "too_close_to_tell": 1}, "mean_difference": 0.0933, "mean_absolute_difference_as_percent_of_the_mean_size": 5.9, "mean_absolute_difference_in_changes_between_members_as_percent_of_their_mean_size": 144.4}}}, {"quantity": "the polar phase's d33 with its plane clamped, in pm/V", "methods_and_checks": ["DFT, for one domain at 0 K, from structures that the learned potential PET-MAD proposed. Each functional has its own relaxations. Signs are for an axis along the polarisation, as counted from the fluorite structure. This quantity wasn't checked against measurements in HfO2 or ZrO2."], "members": [{"member": "n = 0 (Hf16Zr16O64)", "r²SCAN+rVV10": -3.88, "r²SCAN": -3.48, "PBEsol": -3.82, "LDA": -4.16, "HSE06": -3.32}, {"member": "n = 1 (Hf15Zr15MgWO64)", "r²SCAN+rVV10": -4.22, "r²SCAN": -4.08, "PBEsol": -4.1, "LDA": -4.32, "HSE06": -3.94}, {"member": "n = 2 (Hf14Zr14Mg2W2O64)", "r²SCAN+rVV10": -4.34, "r²SCAN": -4.25, "PBEsol": -4.21, "LDA": -4.41, "HSE06": -4.17}], "agreement": {"margin": 0.05, "all methods": {"on_each_member's_sign": {"agree": 3, "disagree": 0}, "on_each_pair's_order": {"agree": 3, "disagree": 0}}, "r²SCAN against r²SCAN+rVV10": {"on_each_member's_sign": {"agree": 3, "disagree": 0}, "on_each_pair's_order": {"agree": 3, "disagree": 0}, "mean_difference": 0.21, "mean_absolute_difference_as_percent_of_the_mean_size": 5.1, "mean_absolute_difference_in_changes_between_members_as_percent_of_their_mean_size": 67.4}, "PBEsol against r²SCAN+rVV10": {"on_each_member's_sign": {"agree": 3, "disagree": 0}, "on_each_pair's_order": {"agree": 3, "disagree": 0}, "mean_difference": 0.103, "mean_absolute_difference_as_percent_of_the_mean_size": 2.5, "mean_absolute_difference_in_changes_between_members_as_percent_of_their_mean_size": 15.2}, "LDA against r²SCAN+rVV10": {"on_each_member's_sign": {"agree": 3, "disagree": 0}, "on_each_pair's_order": {"agree": 3, "disagree": 0}, "mean_difference": -0.15, "mean_absolute_difference_as_percent_of_the_mean_size": 3.6, "mean_absolute_difference_in_changes_between_members_as_percent_of_their_mean_size": 45.7}, "HSE06 against r²SCAN+rVV10": {"on_each_member's_sign": {"agree": 3, "disagree": 0}, "on_each_pair's_order": {"agree": 3, "disagree": 0}, "mean_difference": 0.337, "mean_absolute_difference_as_percent_of_the_mean_size": 8.1, "mean_absolute_difference_in_changes_between_members_as_percent_of_their_mean_size": 84.8}}}, {"quantity": "the tetragonal phase's mean static permittivity", "methods_and_checks": ["DFT, for one domain at 0 K, from structures that the learned potential PET-MAD proposed. Each functional has its own relaxations. Against measurements, the static permittivity of stress-free cells in r²SCAN+rVV10 had errors of −31 to +145% (8 values) in HfO2 and its alloys and −11 to +27% (6 values) in ZrO2 and its alloys."], "members": [{"member": "n = 0 (Hf16Zr16O64)", "r²SCAN+rVV10": 60.2, "r²SCAN": 77.3, "PBEsol": 63.4, "LDA": 46.2, "HSE06": 62.9}, {"member": "n = 1 (Hf15Zr15MgWO64)", "note": "Its own record lists a doubt. In r²SCAN+rVV10 the tetragonal cell would deform if it were wholly free, so its permittivity is only that of a held cell. The other methods weren't tested for that. The tetragonal phase's ions don't respond linearly to fields of ±1 MV/cm in r²SCAN+rVV10, so its linear values may hold only for much smaller ones. The tetragonal phase's atoms moved further after its cell was relaxed, which leaves a stress of 0.9 GPa in PBEsol.", "LDA": 49.7}, {"member": "n = 2 (Hf14Zr14Mg2W2O64)", "note": "In every method the tetragonal cell has distorted with the cell's own period, and only 50 to 61% of the Hf and Zr that could have eight bonds keep them. That can halve its permittivity.", "r²SCAN+rVV10": 42.3, "r²SCAN": 47.7, "PBEsol": 42.6, "LDA": 42.0, "HSE06": 43.7}]}, {"quantity": "the monoclinic phase's mean static permittivity", "methods_and_checks": ["DFT, for one domain at 0 K, from structures that the learned potential PET-MAD proposed. Each functional has its own relaxations. Against measurements, the static permittivity of stress-free cells in r²SCAN+rVV10 had errors of −31 to +145% (8 values) in HfO2 and its alloys and −11 to +27% (6 values) in ZrO2 and its alloys."], "members": [{"member": "n = 0 (Hf16Zr16O64)", "r²SCAN+rVV10": 18.5, "r²SCAN": 18.8, "PBEsol": 19.4, "LDA": 18.5, "HSE06": 18.1}, {"member": "n = 1 (Hf15Zr15MgWO64)", "r²SCAN+rVV10": 19.0, "r²SCAN": 19.4, "PBEsol": 19.9, "LDA": 19.0, "HSE06": 18.6}, {"member": "n = 2 (Hf14Zr14Mg2W2O64)", "r²SCAN+rVV10": 19.5, "r²SCAN": 20.0, "PBEsol": 20.5, "LDA": 19.4, "HSE06": 19.3}], "agreement": {"margin": 0.2, "all methods": {"on_each_member's_sign": {"agree": 3, "disagree": 0}, "on_each_pair's_order": {"agree": 3, "disagree": 0}}, "r²SCAN against r²SCAN+rVV10": {"on_each_member's_sign": {"agree": 3, "disagree": 0}, "on_each_pair's_order": {"agree": 3, "disagree": 0}, "mean_difference": 0.4, "mean_absolute_difference_as_percent_of_the_mean_size": 2.1, "mean_absolute_difference_in_changes_between_members_as_percent_of_their_mean_size": 20.0}, "PBEsol against r²SCAN+rVV10": {"on_each_member's_sign": {"agree": 3, "disagree": 0}, "on_each_pair's_order": {"agree": 3, "disagree": 0}, "mean_difference": 0.933, "mean_absolute_difference_as_percent_of_the_mean_size": 4.9, "mean_absolute_difference_in_changes_between_members_as_percent_of_their_mean_size": 10.0}, "LDA against r²SCAN+rVV10": {"on_each_member's_sign": {"agree": 3, "disagree": 0}, "on_each_pair's_order": {"agree": 3, "disagree": 0}, "mean_difference": -0.0333, "mean_absolute_difference_as_percent_of_the_mean_size": 0.2, "mean_absolute_difference_in_changes_between_members_as_percent_of_their_mean_size": 10.0}, "HSE06 against r²SCAN+rVV10": {"on_each_member's_sign": {"agree": 3, "disagree": 0}, "on_each_pair's_order": {"agree": 3, "disagree": 0}, "mean_difference": -0.333, "mean_absolute_difference_as_percent_of_the_mean_size": 1.8, "mean_absolute_difference_in_changes_between_members_as_percent_of_their_mean_size": 20.0}}}]}